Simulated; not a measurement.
{"formula": "Li4CrReO6", "space_group": "C2", "property": "refractive index and optical absorption", "method": {"name": "r²SCAN+U by independent particles, moved to HSE06's gap, without excitons, local fields, phonons or spin–orbit coupling", "program": "dft", "known_error": "We have no test on magnets, and in our tests on 54 other crystals with direct gaps over 1.2 eV, it missed the refractive index measured below the gap by 3% on average."}, "notes": ["Spin–orbit coupling, which is left out, may change the gap and this spectrum.", "The onsets share the error of HSE06's gap. In our tests on 44 magnetic insulators of 3d metals, HSE06 missed the measured gap, mostly an edge of absorption, by 0.7 eV on average, and was usually too wide.", "The remaining notes are on the crystal's structure and ground state.", "The magnetic orders were compared without spin–orbit coupling, which is strong on Re, and can change which is lowest.", "r²SCAN+U can choose the wrong magnetic order, or give one to a crystal that really has none."], "caution": "Some of these results are doubtful; see the notes after them.", "structure": {"cell": {"a": 5.083, "b": 8.759, "c": 5.086, "beta": 109.49}, "sites": [["Li", "2a", 0, 0, 0], ["Li", "2a", 0, 0.3177, 0], ["Li", "2a", 0, 0.6733, 0], ["Li", "2b", 0, 0.1649, 0.5], ["Cr", "2b", 0, 0.8265, 0.5], ["Re", "2b", 0, 0.4986, 0.5], ["O", "4c", 0.2307, 0.6618, 0.7403], ["O", "4c", 0.2433, 0.4874, 0.2756], ["O", "4c", 0.249, 0.8378, 0.2706]], "relaxed_in": "r²SCAN+U (U = 1 eV on Cr)", "starting_structure": "a calculated one from the Open Quantum Materials Database"}, "values": {"refractive_index_at_long_wavelengths": 2.16, "electronic_permittivity": 4.68, "refractive_index_at_589_nm": 1.73, "refractive_index_at_589_nm_by_polarisation": {"at 32° from b": 1.1, "nearly perpendicular to the ab plane": 1.71, "at 32° from a": 2.23}, "birefringence_at_long_wavelengths": 0.226, "birefringence_at_589_nm": 1.131, "abbe_number": null, "onset_of_direct_absorption_at_1_per_μm_eV": 1.78, "onset_above_band_gap_eV": 0.08, "onset_of_direct_absorption_at_10_per_μm_eV": 1.89, "direct_absorption_at_589_nm_per_μm": 2.7, "efficiency_of_an_ideal_solar_cell_0.5_μm_thick_by_direct_absorption_percent": 16.7}, "ground_state": {"method": "r²SCAN+U", "program": "dft", "energy_above_hull_meV_per_atom": 42, "magnetic_order": "antiferromagnetic"}, "notes_on_the_results": {"notes": ["Every transition is moved up by 1.24 eV, which makes the least direct gap 1.78 eV, as in HSE06. The band gap in HSE06 is 1.69 eV, and without phonons nothing is absorbed between the two.", "The transition across r²SCAN+U's least direct gap is weak: its Kane energy 2|p|²/m is 0.01 eV, as a mean over polarisations. No transition at that point up to 3.0 eV higher has a mean Kane energy of 1 eV.", "Some polarisation reaches 1 per μm at 1.78 eV, and at 1.88 eV all of them do, a spread of 0.10 eV. The first polarisation lies at 48° from b and the last at 38° from a, 90° apart.", "Up to 9 eV, the mean ε₂, smoothed by 0.1 eV, has 8 peaks, of which the lowest in energy and the most prominent are 2.3 at 1.9 eV, 1.6 at 3.2 eV, 2.9 at 4.7 eV and 3.9 at 7.5 eV.", "Light of 589 nm lies above the direct gap, so the index there is the real part of a complex one, which we haven't tested and which can change fast with the wavelength. The mean index doesn't rise from 656 nm to 486, where it is 2.55 and 2.28, so it has no Abbe number.", "Sunlight (AM1.5G) offers 22.6 mA/cm² above the band gap of 1.69 eV, of which a film 500 nm thick on a mirror, with no reflection at its front, absorbs 13.1 by direct transitions. With only the radiative loss of a perfect absorber with that gap, a film's efficiency would be 16.7%. That is as uncertain as the absorption near the edge.", "The shift exceeds the gap that it corrects, so the strength of the absorption near the edge is uncertain. Where that absorption is strong, the index is uncertain too, even at long wavelengths. In a magnet one shift for all transitions is crude, and those within an ion's own shell, which colour many such crystals, are missing. Its magnetic order, with its orbitals, has less symmetry than the given structure, and so adds to any difference between polarisations. Domains, or warmth, would average that part out. If p, d or f levels of Re form a band edge, spin–orbit coupling mixes them, which can brighten a weak or forbidden transition, though not one that parity forbids, and can shrink the spread between polarisations.", "HSE06 can hold up moments and open a false gap in a compound of a 4d or 5d metal that is really a metal, as many ruthenates and molybdates are.", "The remaining notes are on the crystal's structure and ground state.", "In its magnetic order, a distortion strains the crystal by up to 1.0% and shifts atoms by up to 0.06 Å, which is averaged out in the structure that is given.", "The crystal has moments on Re, which has no U, and in our tests on such compounds the gap in r²SCAN+U was typically a third of HSE06's."]}, "run_times": {"this_property": ["HSE06 single point with band energies (24 atoms, 32 k-points, bands at 6 k-points, spin-polarised): 38 s on 16 vCPUs (AMD EPYC).", "r²SCAN+U single point with independent-particle optics (24 atoms, 210 k-points, 105-point k-mesh for the optics, 152 bands, k·p interpolation between the k-points, spin-polarised): 96 s on 16 vCPUs (Intel Xeon).", "r²SCAN+U single point with independent-particle optics (24 atoms, 210 k-points, 1 k-point for the optics, 49 empty bands, spin-polarised): 74 s on 16 vCPUs (AMD EPYC).", "Together these used 55 vCPU-minutes."]}}